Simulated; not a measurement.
{"formula": "Ag3(O2)F2", "space_group": "C2/m", "property": "band gap", "method": {"name": "HSE06, without phonons or spin–orbit coupling", "program": "dft", "known_error": "We have no test on such magnets, and in our tests on 44 magnetic insulators of 3d metals HSE06 missed the measured gap by 0.7 eV on average."}, "notes": ["The least direct gap is taken within one spin.", "HSE06's band edges were sought on its k-mesh, at points where the ground state's bands lie at or near their edges, and where its own levels pointed to a narrower gap. So a place that symmetry doesn't fix is usually taken from those bands, and is only rough.", "Coordinates of k are in the reciprocal axes of the conventional cell.", "The remaining notes are on the crystal's structure and ground state.", "r²SCAN can give a metal moments that are too large, or that the real one lacks, and can choose the wrong order."], "caution": "The crystal's structure or ground state is in some doubt; see the notes after the results.", "values": {"band_gap_eV": 0.58, "gap_type": "indirect", "valence_top_at": "zone-boundary point k = (0, 0, 0.5)", "conduction_bottom_at": "near k = (0, 0.5, 0.44)", "least_direct_gap_eV": 0.81, "least_direct_gap_at": "near k = (0, 0.49, 0.45)", "sizes_of_the_largest_moments_within_atomic_spheres_μB": {"O": 0.29}}, "structure": {"cell": {"a": 7.188, "b": 3.668, "c": 7.206, "beta": 92.64}, "sites": [["Ag", "2a", 0, 0, 0], ["Ag", "4i", 0.3286, 0, 0.709], ["O", "4i", 0.0866, 0, 0.466], ["F", "4i", 0.3396, 0, 0.1485]], "relaxed_in": "r²SCAN", "starting_structure": "a calculated one from the Alexandria database"}, "ground_state": {"method": "r²SCAN", "program": "dft", "energy_above_hull_meV_per_atom": 104, "band_gap_eV": 0.0, "magnetic_order": "ferromagnetic", "kind_of_order_is_decided_in_this_method": false}, "notes_on_the_results": {"notes": ["Both edges belong to the minority spin.", "The structure was relaxed as a metal's, since r²SCAN leaves it no gap.", "The remaining notes are on the crystal's structure and ground state.", "The magnetic order is undecided, since the lowest states are too close to rank with confidence.", "The crystal's O₂ or O₃ groups have unpaired electrons, which r²SCAN spreads into a band. The superoxides of K, Rb and Cs are really insulators (Kováčik et al., 2012, arXiv:1206.1423), and this crystal may well be one too."]}, "run_times": {"this_property": ["HSE06 single point with band energies, 3 runs (7 atoms, 192 k-points, spin-polarised): from 44 s (bands at 11 k-points) to 60 s (bands at 14 k-points) on 16 vCPUs (AMD EPYC), summing to 2.6 min.", "PBEsol+U single point (7 atoms, 24 k-points, spin-polarised): 4 s on 4 vCPUs (AMD EPYC).", "HSE06 single point (7 atoms, 192 k-points, spin-polarised): 50 s on 16 vCPUs (Intel Xeon).", "Together these used 56 vCPU-minutes."]}}